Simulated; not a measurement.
{"formula": "Ba3PtZn3", "space_group": "C2/m", "property": "orbital make-up of the electronic states", "method": {"name": "r²SCAN, with Löwdin's projections of the states", "program": "our DFT code", "known_error": "In our tests on 61 crystals, our DFT code and VASP agreed within 0.05 eV on a centre and 1 point on a share nine times in ten, but another choice of orbitals often changes a share by 10 to 60% of itself, and typically moves a centre by 0.1 eV, or by 0.3 for an early metal's d and 0.7 for a metal's p."}, "notes": ["Our DFT code projects the states on free atoms' orbitals, made orthogonal by Löwdin's method, and our own script averages over energy, so counts and shares are approximate.", "A shell's centre is the mean energy of the middle 80% of its filled states, over all its element's atoms, and its marks are the means around their 10% and 90% points. Its count includes its share of the bonds, so a formally empty shell has one too.", "In our tests against measurement (in arXiv:1505.05245 and arXiv:2007.11150), r²SCAN put the d states of Zn and Cd 1.6 to 3.2 eV too high.", "Energies are from the Fermi level, and states are counted down to −12 eV, or −17 for Ba 5p and Zn 3d. A shell may have gaps between its marks, so its centre is a mean and needn't be a level. Weight in a distant band can pull a mark far out, and the centre too.", "Densities of states are of both spins, and are converged to about 5%, except beside narrow peaks and in dips. Those at the Fermi level are averaged over about 0.1 eV, so beside a steep edge they take in its tail.", "The rest of the states lies in shells that aren't named, such as most elements' outer s, or in no orbital, as between the atoms. Most metals' empty p shells aren't projected on, so their neighbours' counts and shares take in part of that weight.", "The empty d shell of Ba is projected on for the shares, and not for the counts.", "The d shell of Ba is wide enough to take in part of the neighbours' states, so its weight at the Fermi level can be too high.", "These states are calculated without spin–orbit coupling, which would split Ba 5p and Pt 5d."], "values": {"filled_shells": {"Ba 5p": {"electrons_per_atom": 6.0, "centre_eV": -14.21, "lower_mark_eV": -14.5, "upper_mark_eV": -13.9}, "Pt 5d": {"electrons_per_atom": 9.5, "centre_eV": -3.03, "lower_mark_eV": -4.2, "upper_mark_eV": -2.3}, "Zn 3d": {"electrons_per_atom": 10.0, "centre_eV": -7.37, "lower_mark_eV": -7.5, "upper_mark_eV": -7.2}}, "states_at_the_fermi_level_per_eV_per_atom": 0.59, "mean_states_per_eV_per_atom_in_ranges_from_the_fermi_level": {"−1.5 to 0 eV": 0.48, "−0.3 to 0 eV": 0.57, "0 to 0.3 eV": 0.72, "0 to 1.5 eV": 0.93}, "shares_at_the_fermi_level_percent": {"Ba 5d": 61, "Pt 5d": 3, "the rest": 35}, "states_at_the_fermi_level_per_eV_per_atom_of_its_element": {"Ba 5d": 0.84, "Pt 5d": 0.14, "Zn 3d": 0.005}}, "structure": {"cell": {"a": 12.038, "b": 4.5, "c": 16.56, "beta": 107.54}, "sites": [["Ba", "4i", 0.0176, 0, 0.3933], ["Ba", "4i", 0.1056, 0, 0.9201], ["Ba", "4i", 0.248, 0, 0.2441], ["Pt", "4i", 0.2786, 0, 0.6141], ["Zn", "4i", 0.306, 0, 0.4619], ["Zn", "4i", 0.4043, 0, 0.9175], ["Zn", "4i", 0.4496, 0, 0.7588]], "relaxed_in": "r²SCAN", "starting_structure": "a calculated one from the Alexandria database"}, "ground_state": {"method": "r²SCAN", "program": "our DFT code", "energy_above_hull_meV_per_atom": 46, "magnetic_order": "none"}, "notes_on_the_results": {"notes": ["Within 1.5 eV of the Fermi level the density of states, per eV and atom and averaged over about 0.1 eV, is highest (1.30) at +1.10 eV. Within 1.5 eV of the Fermi level it is lowest (0.34) at −1.40 eV."]}, "run_times": {"this_property": ["Our DFT code, r²SCAN single point with density of states, 2 runs (14 atoms, 9×9×9 k-mesh, 16×16×16 k-mesh for the density of states): 7.4 to 9.1 min each on 16 vCPUs.", "Of these, the runs added for the analysis of the shells (methods run: r²SCAN) used 2.0 vCPU-hours.", "Of these, the runs added for the analysis of the Fermi level (methods run: r²SCAN) used 2.4 vCPU-hours.", "A calculation may also rest on runs that weren't added for it."]}}